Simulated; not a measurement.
{"formula": "HfTiO4", "space_group": "I4_1md", "property": "Bader charges", "method": {"name": "r²SCAN, with Bader's analysis of the density", "program": "our DFT code", "known_error": "In our tests on over 100 crystals, our DFT code's and VASP's mean charges of an element differed by 0.01 e in the median, and by about 0.3 e at most, in perchlorates, where our DFT code's match a calculation with all the electrons."}, "notes": ["A Bader charge is not an oxidation state: in a salt it's usually smaller, and in an alloy it also counts how the atoms share the space.", "Our own script averages the atoms' charges, and gives any maximum of the density on a bond between two like atoms of a non-metal or metalloid to those atoms.", "The values leave out spin–orbit coupling.", "The remaining notes are on the crystal's structure and ground state.", "The gap in r²SCAN is typically 20 to 30% too narrow, by our tests."], "values": {"mean_charges_e": {"Hf": 2.74, "Ti": 2.39, "O": -1.28}, "mean_basin_volumes_Å3": {"Hf": 9.9, "Ti": 7.0, "O": 13.0}}, "structure": {"cell": {"a": 6.678, "c": 6.177}, "sites": [["Hf", "4a", 0, 0, 0], ["Ti", "4a", 0, 0, 0.4995], ["O", "8b", 0, 0.1923, 0.2641], ["O", "8b", 0, 0.1966, 0.7374]], "relaxed_in": "r²SCAN", "starting_structure": "a calculated one from the Alexandria database"}, "ground_state": {"method": "r²SCAN", "program": "our DFT code", "energy_above_hull_meV_per_atom": 50, "magnetic_order": "none"}, "notes_on_the_results": {"notes": ["The remaining notes are on the crystal's structure and ground state.", "Another structure of this formula, one from the Materials Project in space group P1, lies 21 meV per atom below the crystal."]}, "run_times": {"this_property": ["Our DFT code, r²SCAN single point with Bader charges (12 atoms, 256 k-points): 18 s on 4 vCPUs (AMD EPYC)."]}}